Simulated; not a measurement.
{"material": "amorphous La₀.₇Nb₀.₃O₁.₈ on GaN", "family": "amorphous insulators on GaN and silicon carbide", "design": {"channel": "GaN", "host": "La", "guest": "Nb", "share": 0.3, "nitrogen": 0}, "what": "one periodic stack of amorphous La₀.₇Nb₀.₃O₁.₈ and GaN(0001), with two interfaces", "formula": "Ga120La25Nb11H18N120O74", "method": "Quenched from the melt with the learned potential PET-MAD, and partly relaxed in r²SCAN with the channel's inner planes held. The barriers use this stack's line-up, HSE06 edges for the channel, and dielectric-dependent PBE0 edges for the vibrating glass. The channel is two mirrored halves, whose backs are capped with hydrogen and face each other across a gap.", "check_against_measurements": {"summary": "Barriers for holes were compared with 18 photoemission values from three groups, mostly of simple oxides on GaN. A change of insulator within one group's values was 0.63 eV off, against 1.03 eV for predicting no change, but among the metal oxides alone it was hardly better than predicting no change. Barriers for electrons failed the same check (1.6 eV off, no better than no change), and oxynitrides, the interface's own dipole and the other properties are unchecked.", "properties": {"barrier for holes": {"bar": "missed, with an error in a change of 0.63 eV, where 0.5 was allowed and predicting no change gives 1.03", "least_change_taken_as_resolved": "0.65 eV"}}, "failed": {"barrier for electrons": "an error in a change of 1.63 eV, against a bar of 0.50 and 1.60 for predicting no change"}}, "known_limit": "Against 12 measured cases on GaN and SiC, ten of this method's conduction edges were within about 0.8 eV, as often high as low. MgO's was about 3 eV too low, and that of an oxide of Al and Ti 1.5 eV too high. So a change in the barrier for electrons between insulators was no better than predicting none.", "caveats": ["By our own rule, a cell is partly crystallised if its cations' strongest Bragg peak is over half a perfect crystal's. Glassy ones have 0.15 to 0.4 of it, and some lie between.", "The hybrid's gaps of these glasses can miss those of real films by about 2 eV either way. Silica's is 9.9 eV against a measured 8.9 (Afanas'ev and Stesmans, 2000), and MgO's barriers on GaN are 2.3 eV for holes and 0.1 for electrons, against a measured 1.2 and 2.8 (Supardan and colleagues, 2019)."], "against_photoemission": "This very pair wasn't compared. In the check's La₂O₃ on GaN, the barrier for holes is 0.97 eV below one group's measured value. This design may miss by another amount.", "quench_ps": 13.8, "partly_crystallised": false, "strongest_bragg_peak_of_the_cations": 0.253, "barriers_ev": {"electrons": 1.51, "holes": 0.715}, "r2scan_gap_at_one_k_point_ev": 2.248, "largest_force_left_ev_angstrom": 0.168, "structure_from_learned_potential": {"lattice_angstrom": [[9.567, 5.524, 0.0], [-9.567, 5.524, 0.0], [0.0, 0.0, 47.925]], "sites_fractional": [["Ga", 0.9974, 0.5001, 0.587], ["Ga", 0.1638, 0.8309, 0.5871], ["Ga", 0.9971, 0.999, 0.5851], ["Ga", 0.1729, 0.346, 0.5844], ["Ga", 0.3283, 0.6747, 0.5805], ["Ga", 0.329, 0.1722, 0.5863], ["Ga", 0.5037, 0.4949, 0.5809], ["Ga", 0.6566, 0.822, 0.5866], ["Ga", 0.5117, 0.0004, 0.5873], ["Ga", 0.6654, 0.3267, 0.5865], ["Ga", 0.8235, 0.6542, 0.5855], ["Ga", 0.8448, 0.1655, 0.5863], ["N", 0.1584, 0.6666, 0.5711], ["N", 0.3364, 0.0016, 0.5754], ["N", 0.1629, 0.1709, 0.5722], ["N", 0.34, 0.5086, 0.5708], ["N", 0.5012, 0.8354, 0.571], ["N", 0.5001, 0.3265, 0.5712], ["N", 0.6667, 0.6654, 0.571], ["N", 0.8256, 0.9902, 0.573], ["N", 0.6749, 0.1657, 0.5731], ["N", 0.8295, 0.4933, 0.5722], ["N", 0.9954, 0.828, 0.5735], ["N", 0.0038, 0.3382, 0.572], ["Ga", 0.1639, 0.6664, 0.5306], ["Ga", 0.3341, 0.0001, 0.5326], ["Ga", 0.1663, 0.1673, 0.5313], ["Ga", 0.3338, 0.5006, 0.5301], ["Ga", 0.5016, 0.835, 0.5306], ["Ga", 0.5004, 0.3313, 0.5307], ["Ga", 0.6678, 0.6679, 0.5306], ["Ga", 0.832, 0.9987, 0.5318], ["Ga", 0.668, 0.1666, 0.532], ["Ga", 0.8329, 0.4988, 0.5315], ["Ga", 0.9994, 0.8322, 0.5319], ["Ga", 0.0001, 0.3342, 0.5314], ["N", 0.0, 0.5, 0.5179], ["N", 0.1667, 0.8333, 0.5179], ["N", 0.0, 0.0, 0.5179], ["N", 0.1667, 0.3333, 0.5179], ["N", 0.3333, 0.6667, 0.5179], ["N", 0.3333, 0.1667, 0.5179], ["N", 0.5, 0.5, 0.5179], ["N", 0.6667, 0.8333, 0.5179], ["N", 0.5, 0.0, 0.5179], ["N", 0.6667, 0.3333, 0.5179], ["N", 0.8333, 0.6667, 0.5179], ["N", 0.8333, 0.1667, 0.5179], ["Ga", 0.0, 0.5, 0.4771], ["Ga", 0.1667, 0.8333, 0.4771], ["Ga", 0.0, 0.0, 0.4771], ["Ga", 0.1667, 0.3333, 0.4771], ["Ga", 0.3333, 0.6667, 0.4771], ["Ga", 0.3333, 0.1667, 0.4771], ["Ga", 0.5, 0.5, 0.4771], ["Ga", 0.6667, 0.8333, 0.4771], ["Ga", 0.5, 0.0, 0.4771], ["Ga", 0.6667, 0.3333, 0.4771], ["Ga", 0.8333, 0.6667, 0.4771], ["Ga", 0.8333, 0.1667, 0.4771], ["N", 0.1667, 0.6667, 0.4637], ["N", 0.3333, 1.0, 0.4637], ["N", 0.1667, 0.1667, 0.4637], ["N", 0.3333, 0.5, 0.4637], ["N", 0.5, 0.8333, 0.4637], ["N", 0.5, 0.3333, 0.4637], ["N", 0.6667, 0.6667, 0.4637], ["N", 0.8333, 1.0, 0.4637], ["N", 0.6667, 0.1667, 0.4637], ["N", 0.8333, 0.5, 0.4637], ["N", 0.0, 0.8333, 0.4637], ["N", 1.0, 0.3333, 0.4637], ["Ga", 0.1667, 0.6667, 0.4229], ["Ga", 0.3333, 1.0, 0.4229], ["Ga", 0.1667, 0.1667, 0.4229], ["Ga", 0.3333, 0.5, 0.4229], ["Ga", 0.5, 0.8333, 0.4229], ["Ga", 0.5, 0.3333, 0.4229], ["Ga", 0.6667, 0.6667, 0.4229], ["Ga", 0.8333, 1.0, 0.4229], ["Ga", 0.6667, 0.1667, 0.4229], ["Ga", 0.8333, 0.5, 0.4229], ["Ga", 0.0, 0.8333, 0.4229], ["Ga", 1.0, 0.3333, 0.4229], ["N", 0.0, 0.5, 0.4095], ["N", 0.1667, 0.8333, 0.4095], ["N", 0.0, 0.0, 0.4095], ["N", 0.1667, 0.3333, 0.4095], ["N", 0.3333, 0.6667, 0.4095], ["N", 0.3333, 0.1667, 0.4095], ["N", 0.5, 0.5, 0.4095], ["N", 0.6667, 0.8333, 0.4095], ["N", 0.5, 0.0, 0.4095], ["N", 0.6667, 0.3333, 0.4095], ["N", 0.8333, 0.6667, 0.4095], ["N", 0.8333, 0.1667, 0.4095], ["Ga", 0.0, 0.5, 0.3687], ["Ga", 0.1667, 0.8333, 0.3687], ["Ga", 0.0, 0.0, 0.3687], ["Ga", 0.1667, 0.3333, 0.3687], ["Ga", 0.3333, 0.6667, 0.3687], ["Ga", 0.3333, 0.1667, 0.3687], ["Ga", 0.5, 0.5, 0.3687], ["Ga", 0.6667, 0.8333, 0.3687], ["Ga", 0.5, 0.0, 0.3687], ["Ga", 0.6667, 0.3333, 0.3687], ["Ga", 0.8333, 0.6667, 0.3687], ["Ga", 0.8333, 0.1667, 0.3687], ["N", 0.1667, 0.6667, 0.3553], ["N", 0.3333, 1.0, 0.3553], ["N", 0.1667, 0.1667, 0.3553], ["N", 0.3333, 0.5, 0.3553], ["N", 0.5, 0.8333, 0.3553], ["N", 0.5, 0.3333, 0.3553], ["N", 0.6667, 0.6667, 0.3553], ["N", 0.8333, 1.0, 0.3553], ["N", 0.6667, 0.1667, 0.3553], ["N", 0.8333, 0.5, 0.3553], ["N", 0.0, 0.8333, 0.3553], ["N", 1.0, 0.3333, 0.3553], ["H", 0.3333, 1.0, 0.334], ["H", 0.1667, 0.1667, 0.334], ["H", 0.3333, 0.5, 0.334], ["H", 0.5, 0.8333, 0.334], ["H", 0.6667, 0.6667, 0.334], ["H", 0.6667, 0.1667, 0.334], ["H", 0.8333, 0.5, 0.334], ["H", 0.0, 0.8333, 0.334], ["H", 1.0, 0.3333, 0.334], ["Ga", 0.9926, 0.4916, 0.9992], ["Ga", 0.1435, 0.8181, 0.9999], ["Ga", 0.9971, 0.0015, 0.0022], ["Ga", 0.1656, 0.3326, 0.003], ["Ga", 0.3373, 0.6699, 0.9974], ["Ga", 0.3296, 0.1646, 0.9999], ["Ga", 0.5022, 0.5002, 0.0069], ["Ga", 0.6673, 0.8309, 0.001], ["Ga", 0.4936, 0.9948, 0.9973], ["Ga", 0.6661, 0.3296, 0.9977], ["Ga", 0.8513, 0.6723, 0.0005], ["Ga", 0.8303, 0.1624, 0.0004], ["N", 0.1638, 0.6607, 0.0116], ["N", 0.322, 0.9912, 0.0107], ["N", 0.1673, 0.1664, 0.0146], ["N", 0.3357, 0.5032, 0.0136], ["N", 0.4989, 0.8328, 0.0131], ["N", 0.5, 0.3299, 0.0124], ["N", 0.6747, 0.6637, 0.013], ["N", 0.8309, 0.9993, 0.0142], ["N", 0.6607, 0.1626, 0.0124], ["N", 0.8288, 0.4956, 0.0128], ["N", 0.9978, 0.8409, 0.0168], ["N", 0.9965, 0.3289, 0.0143], ["Ga", 0.1665, 0.6657, 0.0533], ["Ga", 0.3318, 0.998, 0.0531], ["Ga", 0.1668, 0.166, 0.0549], ["Ga", 0.3324, 0.5013, 0.055], ["Ga", 0.4994, 0.8336, 0.0537], ["Ga", 0.5006, 0.3312, 0.0546], ["Ga", 0.67, 0.6684, 0.0548], ["Ga", 0.8333, 0.0005, 0.0547], ["Ga", 0.6656, 0.1656, 0.0534], ["Ga", 0.8326, 0.499, 0.0539], ["Ga", 0.0003, 0.8345, 0.056], ["Ga", 0.9986, 0.3327, 0.0546], ["N", 0.0, 0.5, 0.0675], ["N", 0.1667, 0.8333, 0.0675], ["N", 0.0, 0.0, 0.0675], ["N", 0.1667, 0.3333, 0.0675], ["N", 0.3333, 0.6667, 0.0675], ["N", 0.3333, 0.1667, 0.0675], ["N", 0.5, 0.5, 0.0675], ["N", 0.6667, 0.8333, 0.0675], ["N", 0.5, 0.0, 0.0675], ["N", 0.6667, 0.3333, 0.0675], ["N", 0.8333, 0.6667, 0.0675], ["N", 0.8333, 0.1667, 0.0675], ["Ga", 0.0, 0.5, 0.1084], ["Ga", 0.1667, 0.8333, 0.1084], ["Ga", 0.0, 0.0, 0.1084], ["Ga", 0.1667, 0.3333, 0.1084], ["Ga", 0.3333, 0.6667, 0.1084], ["Ga", 0.3333, 0.1667, 0.1084], ["Ga", 0.5, 0.5, 0.1084], ["Ga", 0.6667, 0.8333, 0.1084], ["Ga", 0.5, 0.0, 0.1084], ["Ga", 0.6667, 0.3333, 0.1084], ["Ga", 0.8333, 0.6667, 0.1084], ["Ga", 0.8333, 0.1667, 0.1084], ["N", 0.1667, 0.6667, 0.1217], ["N", 0.3333, 1.0, 0.1217], ["N", 0.1667, 0.1667, 0.1217], ["N", 0.3333, 0.5, 0.1217], ["N", 0.5, 0.8333, 0.1217], ["N", 0.5, 0.3333, 0.1217], ["N", 0.6667, 0.6667, 0.1217], ["N", 0.8333, 1.0, 0.1217], ["N", 0.6667, 0.1667, 0.1217], ["N", 0.8333, 0.5, 0.1217], ["N", 0.0, 0.8333, 0.1217], ["N", 1.0, 0.3333, 0.1217], ["Ga", 0.1667, 0.6667, 0.1626], ["Ga", 0.3333, 1.0, 0.1626], ["Ga", 0.1667, 0.1667, 0.1626], ["Ga", 0.3333, 0.5, 0.1626], ["Ga", 0.5, 0.8333, 0.1626], ["Ga", 0.5, 0.3333, 0.1626], ["Ga", 0.6667, 0.6667, 0.1626], ["Ga", 0.8333, 1.0, 0.1626], ["Ga", 0.6667, 0.1667, 0.1626], ["Ga", 0.8333, 0.5, 0.1626], ["Ga", 0.0, 0.8333, 0.1626], ["Ga", 1.0, 0.3333, 0.1626], ["N", 0.0, 0.5, 0.1759], ["N", 0.1667, 0.8333, 0.1759], ["N", 0.0, 0.0, 0.1759], ["N", 0.1667, 0.3333, 0.1759], ["N", 0.3333, 0.6667, 0.1759], ["N", 0.3333, 0.1667, 0.1759], ["N", 0.5, 0.5, 0.1759], ["N", 0.6667, 0.8333, 0.1759], ["N", 0.5, 0.0, 0.1759], ["N", 0.6667, 0.3333, 0.1759], ["N", 0.8333, 0.6667, 0.1759], ["N", 0.8333, 0.1667, 0.1759], ["Ga", 0.0, 0.5, 0.2168], ["Ga", 0.1667, 0.8333, 0.2168], ["Ga", 0.0, 0.0, 0.2168], ["Ga", 0.1667, 0.3333, 0.2168], ["Ga", 0.3333, 0.6667, 0.2168], ["Ga", 0.3333, 0.1667, 0.2168], ["Ga", 0.5, 0.5, 0.2168], ["Ga", 0.6667, 0.8333, 0.2168], ["Ga", 0.5, 0.0, 0.2168], ["Ga", 0.6667, 0.3333, 0.2168], ["Ga", 0.8333, 0.6667, 0.2168], ["Ga", 0.8333, 0.1667, 0.2168], ["N", 0.1667, 0.6667, 0.2301], ["N", 0.3333, 1.0, 0.2301], ["N", 0.1667, 0.1667, 0.2301], ["N", 0.3333, 0.5, 0.2301], ["N", 0.5, 0.8333, 0.2301], ["N", 0.5, 0.3333, 0.2301], ["N", 0.6667, 0.6667, 0.2301], ["N", 0.8333, 1.0, 0.2301], ["N", 0.6667, 0.1667, 0.2301], ["N", 0.8333, 0.5, 0.2301], ["N", 0.0, 0.8333, 0.2301], ["N", 1.0, 0.3333, 0.2301], ["H", 0.3333, 1.0, 0.2514], ["H", 0.1667, 0.1667, 0.2514], ["H", 0.3333, 0.5, 0.2514], ["H", 0.5, 0.8333, 0.2514], ["H", 0.6667, 0.6667, 0.2514], ["H", 0.6667, 0.1667, 0.2514], ["H", 0.8333, 0.5, 0.2514], ["H", 0.0, 0.8333, 0.2514], ["H", 1.0, 0.3333, 0.2514], ["O", 0.1839, 0.6389, 0.7174], ["O", 0.481, 0.9869, 0.9591], ["O", 0.4837, 0.2081, 0.6817], ["La", 0.8419, 0.2946, 0.6514], ["O", 0.0507, 0.7578, 0.6869], ["O", 0.4945, 0.4811, 0.6202], ["O", 0.5971, 0.6483, 0.7789], ["O", 0.3465, 0.6667, 0.9591], ["O", 0.3956, 0.4185, 0.833], ["O", 0.237, 0.5572, 0.8848], ["Nb", 0.2445, 0.7282, 0.8791], ["La", 0.198, 0.425, 0.7168], ["O", 0.0055, 0.9978, 0.6234], ["O", 0.9003, 0.8882, 0.6896], ["La", 0.3123, 0.3645, 0.8786], ["O", 0.168, 0.3227, 0.9652], ["La", 0.1849, 0.6838, 0.8039], ["La", 0.3636, 0.0303, 0.6441], ["O", 0.8465, 0.3824, 0.7473], ["O", 0.1361, 0.1121, 0.7247], ["O", 0.537, 0.9939, 0.6259], ["O", 0.225, 0.4085, 0.6224], ["La", 0.3988, 0.093, 0.7764], ["O", 0.928, 0.3659, 0.9102], ["Nb", 0.0567, 0.9145, 0.7082], ["La", 0.5825, 0.8935, 0.6665], ["O", 0.4883, 0.1205, 0.8205], ["O", 0.05, 0.2776, 0.7522], ["O", 0.5288, 0.6003, 0.8885], ["La", 0.9815, 0.796, 0.9255], ["O", 0.817, 0.1473, 0.9612], ["O", 0.6655, 0.5281, 0.7311], ["La", 0.8303, 0.2714, 0.789], ["O", 0.67, 0.8102, 0.9643], ["O", 0.966, 0.6995, 0.8064], ["Nb", 0.0232, 0.0988, 0.7609], ["O", 0.6215, 0.1055, 0.7613], ["O", 0.1398, 0.7143, 0.9112], ["O", 0.7834, 0.6186, 0.6237], ["La", 0.5632, 0.8581, 0.9339], ["O", 0.4528, 0.2475, 0.7363], ["La", 0.4335, 0.1112, 0.9222], ["O", 0.7078, 0.1091, 0.6842], ["Nb", 0.7183, 0.723, 0.8824], ["O", 0.501, 0.8428, 0.719], ["Nb", 0.8966, 0.6624, 0.8414], ["O", 0.2939, 0.9852, 0.7209], ["La", 0.8998, 0.5809, 0.7246], ["O", 0.9403, 0.129, 0.7951], ["O", 0.0992, 0.2623, 0.8496], ["Nb", 0.7931, 0.2711, 0.9387], ["O", 0.7869, 0.4337, 0.6853], ["O", 0.9588, 0.4383, 0.9624], ["La", 0.6217, 0.8807, 0.763], ["O", 0.6515, 0.3059, 0.6252], ["O", 0.3492, 0.7787, 0.842], ["La", 0.6158, 0.4371, 0.6549], ["O", 0.6651, 0.3138, 0.9582], ["O", 0.8131, 0.4545, 0.8415], ["O", 0.0101, 0.0119, 0.9629], ["O", 0.3335, 0.8417, 0.7621], ["O", 0.5515, 0.358, 0.7869], ["La", 0.9675, 0.3848, 0.8607], ["La", 0.1226, 0.204, 0.6483], ["La", 0.5693, 0.3506, 0.8391], ["O", 0.0152, 0.8141, 0.7406], ["O", 0.3189, 0.6839, 0.6199], ["O", 0.1725, 0.1121, 0.7828], ["O", 0.1937, 0.0471, 0.6768], ["O", 0.0403, 0.4401, 0.8099], ["O", 0.8281, 0.636, 0.8902], ["O", 0.5923, 0.7583, 0.6242], ["La", 0.6609, 0.2249, 0.7184], ["O", 0.93, 0.8419, 0.8557], ["La", 0.9061, 0.0328, 0.8394], ["O", 0.6861, 0.8618, 0.8616], ["La", 0.5168, 0.673, 0.8263], ["O", 0.9943, 0.5069, 0.6255], ["O", 0.1464, 0.268, 0.9143], ["La", 0.1558, 0.6344, 0.6587], ["O", 0.4056, 0.8944, 0.893], ["Nb", 0.3254, 0.8271, 0.7214], ["O", 0.1592, 0.8246, 0.6265], ["O", 0.079, 0.6647, 0.8544], ["La", 0.9492, 0.8031, 0.6458], ["La", 0.152, 0.4938, 0.9353], ["O", 0.1794, 0.032, 0.9194], ["O", 0.8545, 0.9501, 0.7505], ["La", 0.5635, 0.0006, 0.849], ["Nb", 0.1577, 0.1603, 0.9436], ["O", 0.3566, 0.4279, 0.7526], ["O", 0.323, 0.5929, 0.7983], ["O", 0.7987, 0.1752, 0.8417], ["O", 0.3125, 0.1874, 0.6245], ["O", 0.4488, 0.258, 0.8828], ["O", 0.3196, 0.3333, 0.6889], ["O", 0.9074, 0.1781, 0.6228], ["O", 0.6212, 0.9056, 0.8092], ["O", 0.4014, 0.6086, 0.6691], ["Nb", 0.5415, 0.4798, 0.7606], ["Nb", 0.4078, 0.5838, 0.6319], ["O", 0.9936, 0.7239, 0.9711], ["O", 0.6602, 0.1413, 0.9134], ["O", 0.6983, 0.6169, 0.8406], ["O", 0.0687, 0.3815, 0.6767], ["Nb", 0.3358, 0.1892, 0.7046], ["La", 0.2047, 0.3562, 0.8027], ["O", 0.3315, 0.1952, 0.9609], ["O", 0.3541, 0.8545, 0.6779], ["O", 0.7891, 0.8374, 0.913]]}, "structure_after_r2scan": {"lattice_angstrom": [[9.567, 5.524, 0.0], [-9.567, 5.524, 0.0], [0.0, 0.0, 47.925]], "sites_fractional": [["Ga", 0.0002, 0.5033, 0.5872], ["Ga", 0.1684, 0.8342, 0.587], ["Ga", 0.9997, 0.0022, 0.5846], ["Ga", 0.1749, 0.3477, 0.5849], ["Ga", 0.33, 0.6749, 0.5809], ["Ga", 0.3306, 0.173, 0.5861], ["Ga", 0.505, 0.4962, 0.582], ["Ga", 0.6577, 0.8235, 0.5868], ["Ga", 0.513, 0.0013, 0.5873], ["Ga", 0.6675, 0.3286, 0.587], ["Ga", 0.825, 0.6562, 0.5856], ["Ga", 0.8449, 0.1668, 0.5869], ["N", 0.1615, 0.6689, 0.5711], ["N", 0.339, 0.0038, 0.5747], ["N", 0.1655, 0.1735, 0.5718], ["N", 0.3418, 0.5095, 0.5708], ["N", 0.5023, 0.8361, 0.571], ["N", 0.5024, 0.3292, 0.5714], ["N", 0.6673, 0.6664, 0.5711], ["N", 0.8269, 0.992, 0.573], ["N", 0.676, 0.1675, 0.5731], ["N", 0.8313, 0.4952, 0.5723], ["N", 0.998, 0.83, 0.5735], ["N", 0.0054, 0.34, 0.5723], ["Ga", 0.1642, 0.6666, 0.5308], ["Ga", 0.3347, 0.0005, 0.5327], ["Ga", 0.1667, 0.1679, 0.5313], ["Ga", 0.3341, 0.5007, 0.5304], ["Ga", 0.5017, 0.835, 0.5308], ["Ga", 0.5008, 0.3319, 0.531], ["Ga", 0.6676, 0.6679, 0.5308], ["Ga", 0.8317, 0.9989, 0.5319], ["Ga", 0.6683, 0.167, 0.5322], ["Ga", 0.833, 0.4989, 0.5318], ["Ga", 0.9996, 0.8323, 0.5321], ["Ga", 0.0004, 0.3345, 0.5318], ["N", 0.0, 0.5, 0.5179], ["N", 0.1667, 0.8333, 0.5179], ["N", 0.0, 0.0, 0.5179], ["N", 0.1667, 0.3333, 0.5179], ["N", 0.3333, 0.6667, 0.5179], ["N", 0.3333, 0.1667, 0.5179], ["N", 0.5, 0.5, 0.5179], ["N", 0.6667, 0.8333, 0.5179], ["N", 0.5, 0.0, 0.5179], ["N", 0.6667, 0.3333, 0.5179], ["N", 0.8333, 0.6667, 0.5179], ["N", 0.8333, 0.1667, 0.5179], ["Ga", 0.0, 0.5, 0.4771], ["Ga", 0.1667, 0.8333, 0.4771], ["Ga", 0.0, 0.0, 0.4771], ["Ga", 0.1667, 0.3333, 0.4771], ["Ga", 0.3333, 0.6667, 0.4771], ["Ga", 0.3333, 0.1667, 0.4771], ["Ga", 0.5, 0.5, 0.4771], ["Ga", 0.6667, 0.8333, 0.4771], ["Ga", 0.5, 0.0, 0.4771], ["Ga", 0.6667, 0.3333, 0.4771], ["Ga", 0.8333, 0.6667, 0.4771], ["Ga", 0.8333, 0.1667, 0.4771], ["N", 0.1667, 0.6667, 0.4637], ["N", 0.3333, 1.0, 0.4637], ["N", 0.1667, 0.1667, 0.4637], ["N", 0.3333, 0.5, 0.4637], ["N", 0.5, 0.8333, 0.4637], ["N", 0.5, 0.3333, 0.4637], ["N", 0.6667, 0.6667, 0.4637], ["N", 0.8333, 1.0, 0.4637], ["N", 0.6667, 0.1667, 0.4637], ["N", 0.8333, 0.5, 0.4637], ["N", 0.0, 0.8333, 0.4637], ["N", 1.0, 0.3333, 0.4637], ["Ga", 0.1667, 0.6667, 0.4229], ["Ga", 0.3333, 1.0, 0.4229], ["Ga", 0.1667, 0.1667, 0.4229], ["Ga", 0.3333, 0.5, 0.4229], ["Ga", 0.5, 0.8333, 0.4229], ["Ga", 0.5, 0.3333, 0.4229], ["Ga", 0.6667, 0.6667, 0.4229], ["Ga", 0.8333, 1.0, 0.4229], ["Ga", 0.6667, 0.1667, 0.4229], ["Ga", 0.8333, 0.5, 0.4229], ["Ga", 0.0, 0.8333, 0.4229], ["Ga", 1.0, 0.3333, 0.4229], ["N", 0.0, 0.5, 0.4095], ["N", 0.1667, 0.8333, 0.4095], ["N", 0.0, 0.0, 0.4095], ["N", 0.1667, 0.3333, 0.4095], ["N", 0.3333, 0.6667, 0.4095], ["N", 0.3333, 0.1667, 0.4095], ["N", 0.5, 0.5, 0.4095], ["N", 0.6667, 0.8333, 0.4095], ["N", 0.5, 0.0, 0.4095], ["N", 0.6667, 0.3333, 0.4095], ["N", 0.8333, 0.6667, 0.4095], ["N", 0.8333, 0.1667, 0.4095], ["Ga", 0.0, 0.5, 0.3687], ["Ga", 0.1667, 0.8333, 0.3687], ["Ga", 0.0, 0.0, 0.3687], ["Ga", 0.1667, 0.3333, 0.3687], ["Ga", 0.3333, 0.6667, 0.3687], ["Ga", 0.3333, 0.1667, 0.3687], ["Ga", 0.5, 0.5, 0.3687], ["Ga", 0.6667, 0.8333, 0.3687], ["Ga", 0.5, 0.0, 0.3687], ["Ga", 0.6667, 0.3333, 0.3687], ["Ga", 0.8333, 0.6667, 0.3687], ["Ga", 0.8333, 0.1667, 0.3687], ["N", 0.1667, 0.6667, 0.3553], ["N", 0.3333, 1.0, 0.3553], ["N", 0.1667, 0.1667, 0.3553], ["N", 0.3333, 0.5, 0.3553], ["N", 0.5, 0.8333, 0.3553], ["N", 0.5, 0.3333, 0.3553], ["N", 0.6667, 0.6667, 0.3553], ["N", 0.8333, 1.0, 0.3553], ["N", 0.6667, 0.1667, 0.3553], ["N", 0.8333, 0.5, 0.3553], ["N", 0.0, 0.8333, 0.3553], ["N", 1.0, 0.3333, 0.3553], ["H", 0.3333, 1.0, 0.334], ["H", 0.1667, 0.1667, 0.334], ["H", 0.3333, 0.5, 0.334], ["H", 0.5, 0.8333, 0.334], ["H", 0.6667, 0.6667, 0.334], ["H", 0.6667, 0.1667, 0.334], ["H", 0.8333, 0.5, 0.334], ["H", 0.0, 0.8333, 0.334], ["H", 1.0, 0.3333, 0.334], ["Ga", 0.9936, 0.4927, 0.9992], ["Ga", 0.1436, 0.8193, 0.9994], ["Ga", 0.9978, 0.0027, 0.0014], ["Ga", 0.1657, 0.3334, 0.0025], ["Ga", 0.3379, 0.6719, 0.997], ["Ga", 0.3303, 0.1663, 0.9994], ["Ga", 0.5023, 0.5015, 0.0062], ["Ga", 0.6669, 0.8313, 0.0005], ["Ga", 0.494, 0.9968, 0.9971], ["Ga", 0.6673, 0.3317, 0.9974], ["Ga", 0.8519, 0.6739, 0.0], ["Ga", 0.8301, 0.1632, 0.9998], ["N", 0.1639, 0.6622, 0.0117], ["N", 0.3226, 0.993, 0.0107], ["N", 0.1678, 0.1672, 0.0144], ["N", 0.3359, 0.504, 0.0135], ["N", 0.4995, 0.8346, 0.0131], ["N", 0.5008, 0.3313, 0.0123], ["N", 0.6748, 0.6645, 0.013], ["N", 0.8314, 0.0002, 0.0138], ["N", 0.6619, 0.1648, 0.0123], ["N", 0.8301, 0.4975, 0.0128], ["N", 0.9983, 0.8422, 0.0166], ["N", 0.9964, 0.329, 0.0142], ["Ga", 0.1665, 0.6659, 0.0531], ["Ga", 0.3316, 0.9981, 0.0528], ["Ga", 0.1667, 0.166, 0.0546], ["Ga", 0.3324, 0.5014, 0.0547], ["Ga", 0.4993, 0.8339, 0.0534], ["Ga", 0.5007, 0.3314, 0.0543], ["Ga", 0.6701, 0.6684, 0.0545], ["Ga", 0.8335, 0.0007, 0.0542], ["Ga", 0.6658, 0.1659, 0.0532], ["Ga", 0.8327, 0.4993, 0.0536], ["Ga", 0.0003, 0.8349, 0.0557], ["Ga", 0.9985, 0.3325, 0.0543], ["N", 0.0, 0.5, 0.0675], ["N", 0.1667, 0.8333, 0.0675], ["N", 0.0, 0.0, 0.0675], ["N", 0.1667, 0.3333, 0.0675], ["N", 0.3333, 0.6667, 0.0675], ["N", 0.3333, 0.1667, 0.0675], ["N", 0.5, 0.5, 0.0675], ["N", 0.6667, 0.8333, 0.0675], ["N", 0.5, 0.0, 0.0675], ["N", 0.6667, 0.3333, 0.0675], ["N", 0.8333, 0.6667, 0.0675], ["N", 0.8333, 0.1667, 0.0675], ["Ga", 0.0, 0.5, 0.1084], ["Ga", 0.1667, 0.8333, 0.1084], ["Ga", 0.0, 0.0, 0.1084], ["Ga", 0.1667, 0.3333, 0.1084], ["Ga", 0.3333, 0.6667, 0.1084], ["Ga", 0.3333, 0.1667, 0.1084], ["Ga", 0.5, 0.5, 0.1084], ["Ga", 0.6667, 0.8333, 0.1084], ["Ga", 0.5, 0.0, 0.1084], ["Ga", 0.6667, 0.3333, 0.1084], ["Ga", 0.8333, 0.6667, 0.1084], ["Ga", 0.8333, 0.1667, 0.1084], ["N", 0.1667, 0.6667, 0.1217], ["N", 0.3333, 1.0, 0.1217], ["N", 0.1667, 0.1667, 0.1217], ["N", 0.3333, 0.5, 0.1217], ["N", 0.5, 0.8333, 0.1217], ["N", 0.5, 0.3333, 0.1217], ["N", 0.6667, 0.6667, 0.1217], ["N", 0.8333, 1.0, 0.1217], ["N", 0.6667, 0.1667, 0.1217], ["N", 0.8333, 0.5, 0.1217], ["N", 0.0, 0.8333, 0.1217], ["N", 1.0, 0.3333, 0.1217], ["Ga", 0.1667, 0.6667, 0.1626], ["Ga", 0.3333, 1.0, 0.1626], ["Ga", 0.1667, 0.1667, 0.1626], ["Ga", 0.3333, 0.5, 0.1626], ["Ga", 0.5, 0.8333, 0.1626], ["Ga", 0.5, 0.3333, 0.1626], ["Ga", 0.6667, 0.6667, 0.1626], ["Ga", 0.8333, 1.0, 0.1626], ["Ga", 0.6667, 0.1667, 0.1626], ["Ga", 0.8333, 0.5, 0.1626], ["Ga", 0.0, 0.8333, 0.1626], ["Ga", 1.0, 0.3333, 0.1626], ["N", 0.0, 0.5, 0.1759], ["N", 0.1667, 0.8333, 0.1759], ["N", 0.0, 0.0, 0.1759], ["N", 0.1667, 0.3333, 0.1759], ["N", 0.3333, 0.6667, 0.1759], ["N", 0.3333, 0.1667, 0.1759], ["N", 0.5, 0.5, 0.1759], ["N", 0.6667, 0.8333, 0.1759], ["N", 0.5, 0.0, 0.1759], ["N", 0.6667, 0.3333, 0.1759], ["N", 0.8333, 0.6667, 0.1759], ["N", 0.8333, 0.1667, 0.1759], ["Ga", 0.0, 0.5, 0.2168], ["Ga", 0.1667, 0.8333, 0.2168], ["Ga", 0.0, 0.0, 0.2168], ["Ga", 0.1667, 0.3333, 0.2168], ["Ga", 0.3333, 0.6667, 0.2168], ["Ga", 0.3333, 0.1667, 0.2168], ["Ga", 0.5, 0.5, 0.2168], ["Ga", 0.6667, 0.8333, 0.2168], ["Ga", 0.5, 0.0, 0.2168], ["Ga", 0.6667, 0.3333, 0.2168], ["Ga", 0.8333, 0.6667, 0.2168], ["Ga", 0.8333, 0.1667, 0.2168], ["N", 0.1667, 0.6667, 0.2301], ["N", 0.3333, 1.0, 0.2301], ["N", 0.1667, 0.1667, 0.2301], ["N", 0.3333, 0.5, 0.2301], ["N", 0.5, 0.8333, 0.2301], ["N", 0.5, 0.3333, 0.2301], ["N", 0.6667, 0.6667, 0.2301], ["N", 0.8333, 1.0, 0.2301], ["N", 0.6667, 0.1667, 0.2301], ["N", 0.8333, 0.5, 0.2301], ["N", 0.0, 0.8333, 0.2301], ["N", 1.0, 0.3333, 0.2301], ["H", 0.3333, 1.0, 0.2514], ["H", 0.1667, 0.1667, 0.2514], ["H", 0.3333, 0.5, 0.2514], ["H", 0.5, 0.8333, 0.2514], ["H", 0.6667, 0.6667, 0.2514], ["H", 0.6667, 0.1667, 0.2514], ["H", 0.8333, 0.5, 0.2514], ["H", 0.0, 0.8333, 0.2514], ["H", 1.0, 0.3333, 0.2514], ["O", 0.1924, 0.6554, 0.7171], ["O", 0.4834, 0.9927, 0.9591], ["O", 0.4954, 0.2189, 0.6818], ["La", 0.8573, 0.3083, 0.6525], ["O", 0.0511, 0.778, 0.6872], ["O", 0.498, 0.4855, 0.621], ["O", 0.6236, 0.6746, 0.7772], ["O", 0.3448, 0.6686, 0.9591], ["O", 0.4032, 0.4284, 0.8311], ["O", 0.2412, 0.5623, 0.8847], ["Nb", 0.2531, 0.7366, 0.8791], ["La", 0.231, 0.4527, 0.7151], ["O", 0.0123, 0.0068, 0.6225], ["O", 0.906, 0.9181, 0.6838], ["La", 0.3162, 0.3738, 0.8764], ["O", 0.1678, 0.3241, 0.9648], ["La", 0.1986, 0.6992, 0.8038], ["La", 0.3752, 0.0424, 0.6451], ["O", 0.8538, 0.3989, 0.7485], ["O", 0.1491, 0.1334, 0.7236], ["O", 0.5377, 0.9943, 0.6255], ["O", 0.2301, 0.4096, 0.6225], ["La", 0.4107, 0.1065, 0.7762], ["O", 0.9295, 0.3707, 0.91], ["Nb", 0.0466, 0.9351, 0.7072], ["La", 0.5949, 0.9062, 0.6675], ["O", 0.5168, 0.1452, 0.8197], ["O", 0.0849, 0.3135, 0.7513], ["O", 0.5403, 0.6105, 0.8835], ["La", 0.9865, 0.8011, 0.9246], ["O", 0.8133, 0.1462, 0.9607], ["O", 0.6832, 0.5414, 0.7295], ["La", 0.8136, 0.2997, 0.7917], ["O", 0.6673, 0.8075, 0.964], ["O", 0.9815, 0.7155, 0.8057], ["Nb", 0.0263, 0.1259, 0.7579], ["O", 0.6242, 0.1225, 0.7613], ["O", 0.1471, 0.7187, 0.9115], ["O", 0.7875, 0.6267, 0.6236], ["La", 0.5838, 0.8834, 0.9335], ["O", 0.4639, 0.2589, 0.7367], ["La", 0.4367, 0.1198, 0.921], ["O", 0.7124, 0.1221, 0.6837], ["Nb", 0.7302, 0.7392, 0.8799], ["O", 0.512, 0.8606, 0.7209], ["Nb", 0.9092, 0.6777, 0.8405], ["O", 0.3, 0.9985, 0.721], ["La", 0.9226, 0.6, 0.7244], ["O", 0.8983, 0.1253, 0.787], ["O", 0.1045, 0.2712, 0.847], ["Nb", 0.7975, 0.2789, 0.9387], ["O", 0.8052, 0.452, 0.6848], ["O", 0.9609, 0.439, 0.9625], ["La", 0.6597, 0.9187, 0.7626], ["O", 0.6583, 0.3122, 0.6257], ["O", 0.362, 0.7859, 0.8427], ["La", 0.6258, 0.446, 0.6559], ["O", 0.6697, 0.323, 0.958], ["O", 0.8256, 0.4667, 0.8395], ["O", 0.0124, 0.015, 0.9623], ["O", 0.331, 0.8583, 0.7629], ["O", 0.5851, 0.3831, 0.7866], ["La", 0.9798, 0.3949, 0.8596], ["La", 0.1292, 0.2066, 0.6493], ["La", 0.5808, 0.369, 0.8393], ["O", 0.0028, 0.8291, 0.7388], ["O", 0.319, 0.682, 0.6199], ["O", 0.1531, 0.1247, 0.7842], ["O", 0.2016, 0.0595, 0.6768], ["O", 0.0487, 0.454, 0.8097], ["O", 0.8423, 0.6517, 0.8878], ["O", 0.5922, 0.7611, 0.6244], ["La", 0.6734, 0.2446, 0.7188], ["O", 0.938, 0.8573, 0.8536], ["La", 0.9117, 0.0453, 0.8333], ["O", 0.7012, 0.8798, 0.8601], ["La", 0.5298, 0.6866, 0.8242], ["O", 0.0022, 0.5183, 0.6254], ["O", 0.1563, 0.2759, 0.9137], ["La", 0.1642, 0.6483, 0.6594], ["O", 0.4125, 0.9054, 0.8933], ["Nb", 0.335, 0.8439, 0.7222], ["O", 0.1709, 0.8343, 0.6261], ["O", 0.0913, 0.684, 0.8548], ["La", 0.9596, 0.8119, 0.6446], ["La", 0.1569, 0.5012, 0.9345], ["O", 0.1811, 0.0355, 0.9188], ["O", 0.8733, 0.9851, 0.739], ["La", 0.5742, 0.0118, 0.8494], ["Nb", 0.1606, 0.1649, 0.9429], ["O", 0.3838, 0.4492, 0.7517], ["O", 0.3358, 0.6094, 0.7962], ["O", 0.8089, 0.1853, 0.842], ["O", 0.3151, 0.1893, 0.6238], ["O", 0.452, 0.2651, 0.8828], ["O", 0.3375, 0.3456, 0.6876], ["O", 0.9036, 0.1793, 0.6232], ["O", 0.6308, 0.9201, 0.809], ["O", 0.4063, 0.6193, 0.6704], ["Nb", 0.5676, 0.5023, 0.7601], ["Nb", 0.4112, 0.5879, 0.6333], ["O", 0.9934, 0.7258, 0.9706], ["O", 0.6643, 0.1471, 0.9135], ["O", 0.7115, 0.6311, 0.8383], ["O", 0.085, 0.3995, 0.6767], ["Nb", 0.3452, 0.1979, 0.705], ["La", 0.2124, 0.3744, 0.8004], ["O", 0.3333, 0.198, 0.9606], ["O", 0.3635, 0.8659, 0.6787], ["O", 0.7929, 0.843, 0.9123]]}, "definitions": "The barrier for holes is the channel's valence edge less the insulator's, and that for electrons is the insulator's conduction edge less the channel's. By our own rule, the glass's valence edge passes over one filled level for every 20 anions, which in oxides usually puts it 0.2 to 0.7 eV under the highest, and with nitrogen can put it further. Its conduction edge passes over up to as many empty levels that are spread over fewer than ten atoms.", "run_times": ["r²SCAN and HSE06 on the channel's crystal (4 atoms): 11 s on 16 vCPUs (Intel Xeon).", "melt, quench and vibrations of the glass with PET-MAD, 6 runs (95 atoms): 1,487 to 1,831 s each on 4 vCPUs (AMD EPYC, Intel Xeon).", "r²SCAN relaxation of the glass in the DFT code, 6 runs (95 atoms): 283 to 873 s each on 16 vCPUs (AMD EPYC, Intel Xeon).", "levels of the glass in the DFT code, once with HSE06 and twice with dielectric-dependent PBE0, 6 runs (95 atoms): 254 to 528 s each on 16 vCPUs (AMD EPYC, Intel Xeon).", "melt and quench of the insulator on the channel with PET-MAD, 10 runs (278 atoms): 680 to 1,361 s each on 16 vCPUs (AMD EPYC, Intel Xeon).", "r²SCAN relaxation of the stack in the DFT code, 10 runs (368 atoms): 489 to 1,665 s each on 16 vCPUs (Intel Xeon)."]}